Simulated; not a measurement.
{"formula": "Ag3CrF6", "space_group": "R-3c", "property": "effective masses", "method": {"name": "r²SCAN+U without spin–orbit coupling or phonons, as the bare bands' conductivity masses, averaged over each edge's carriers at 300 K", "program": "The DFT code and BoltzTraP2 26.3.1"}, "notes": ["A carrier's mass is the harmonic mean over directions.", "The distance to the next band is the least at one k-point, among the states within 0.1 eV of the edge.", "A density-of-states mass is that of one band with both spins which would hold as many carriers.", "The moments are held in their order, which a real crystal may have lost at 300 K. Another order, even of nearly the same energy, can halve or double a heavy mass.", "These masses can depend strongly on the U, and with the same U two codes differed by a quarter in one of our tests. Real carriers in such a crystal may hop as small polarons, which are left out.", "The remaining notes are on the crystal's structure and ground state.", "In our tests on five chlorides and bromides, the gap in r²SCAN with a U was up to 1.5 eV too narrow. We have tested no fluoride, whose gap may be several eV too narrow.", "r²SCAN+U can choose the wrong magnetic order, or give one to a crystal that really has none."], "caution": "Some of these results are doubtful; see the notes after them.", "values": {"electron_mass_mₑ": 0.55, "electron_masses_by_direction_mₑ": {"in the ab plane": 0.54, "along c": 0.57}, "electron_density_of_states_mass_mₑ": 0.37, "effective_density_of_conduction_states_at_300_K_per_cm3": 5.7e+18, "conduction_bottom_at": "Γ", "distance_to_the_next_conduction_band_of_its_spin_eV": 1.45, "distance_to_the_conduction_bottom_of_the_other_spin_eV": 0.05, "hole_mass_mₑ": 11, "hole_masses_by_direction_mₑ": {"in the ab plane": 9.8, "along c": 15}, "hole_density_of_states_mass_mₑ": 8.6, "effective_density_of_valence_states_at_300_K_per_cm3": 6.4e+20, "valence_top_at": "Γ", "distance_to_the_next_valence_band_of_its_spin_eV": 0.0, "distance_to_the_valence_top_of_the_other_spin_eV": 0.23}, "structure": {"cell": {"a": 9.554, "c": 11.011}, "sites": [["Ag", "18e", 0.3476, 0, 0.25], ["Cr", "6b", 0, 0, 0], ["F", "36f", 0.0312, 0.1807, 0.4038]], "relaxed_in": "r²SCAN+U (U = 1 eV on Cr)", "starting_structure": "a calculated one from the Alexandria database"}, "ground_state": {"method": "r²SCAN+U", "program": "dft", "energy_above_hull_meV_per_atom": 26, "magnetic_order": "ferromagnetic", "kind_of_order_is_decided_in_this_method": false}, "notes_on_the_results": {"notes": ["The gap of these bands, 1.99 eV, is well under HSE06's, 3.55, but HSE06 can overstate the gaps of such compounds, so either may be the nearer.", "The remaining notes are on the crystal's structure and ground state.", "The magnetic order is undecided, since the lowest states are too close to rank with confidence.", "The gap depends on the order: in r²SCAN+U and on the same k-points, another state, with opposed spins and no net moment, has a gap that is 0.06 eV wider."], "on_the_method": {"known_error": "We have no test on magnets or on bands as narrow as its holes', whose masses depend strongly on the functional and the U, and whose real carriers often hop as small polarons."}}, "run_times": {"this_property": ["r²SCAN+U single point with band energies, 5 runs (20 atoms, 128 k-points, spin-polarised): from 19 s (bands at 28 k-points) to 67 s (bands at 320 k-points) on 16 vCPUs (AMD EPYC), summing to 3.1 min.", "BoltzTraP2, band interpolation and Boltzmann transport (20 atoms, 23 bands, 242 irreducible k-points): 6 s on 4 vCPUs (AMD EPYC).", "Together these used 50 vCPU-minutes."]}}